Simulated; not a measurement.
{"formula": "GaGeO3", "space_group": "P-31m", "property": "relaxed structure and formation energy", "method": {"name": "r²SCAN", "program": "dft", "known_error": "On oxides and halides in our tests, it missed measured formation enthalpies by 0.07 eV per atom and volumes by 1% on average. Its competing phases and elements may have used one too. Put on one zero, their energies agreed within 0.13 meV per atom in nine of ten, but about one magnetic run in fifty ended in another state."}, "notes": ["A learned potential took the relaxation's first steps, and DFT finished it. No distortion of lower symmetry was looked for, except any that an order of spins or orbitals brings, so the crystal may be unstable against one.", "The hull is built from a list of measured and predicted phases of these elements, in the same method. Most of those were relaxed by a learned potential and then loosely by DFT, which in a few left the potential's cell as it was.", "The formation energy is relative to α-Ga, diamond Ge and O₂ molecules.", "Our list of phases has no other structure of this formula, so none was compared.", "The gap in r²SCAN is typically 20 to 30% too narrow, by our tests."], "structure": {"cell": {"a": 4.956, "c": 5.845}, "sites": [["Ga", "2c", "1/3", "2/3", 0], ["Ge", "2e", 0, 0, 0.2933], ["O", "6k", 0.3378, 0, 0.1868]], "relaxed_in": "r²SCAN", "before_relaxation": {"source": "a calculated one from the Alexandria database", "space_group": "P-31m", "cell": {"a": 5.031, "c": 5.899}, "sites": [["Ga", "2c", "1/3", "2/3", 0], ["Ge", "2e", 0, 0, 0.292], ["O", "6k", 0.3385, 0, 0.1882]]}}, "values": {"formation_energy_eV_per_atom": -1.818, "energy_above_hull_meV_per_atom": 44, "cohesive_energy_eV_per_atom": 4.87, "band_gap_eV": 3.0, "gap_is_direct": false, "least_direct_gap_eV": 3.13, "density_g_per_cm3": 5.08, "volume_Å3_per_atom": 12.43, "magnetic_order": "none", "dimensions_of_bonding": 3, "is_polar": false, "nearest_neighbours_Å": {"Ge–O": 1.79, "Ga–O": 1.97}, "neighbours": {"Ga": "6 O at 1.97 Å [GaO₆ octahedron]", "Ge": "3 O at 1.79 Å and 1 Ge at 2.42 Å [GeO₃, with angles of 109°]", "O": "1 Ge at 1.79 Å and 2 Ga at 1.97 Å"}, "shortest_distances_of_other_pairs_Å": {"Ga–Ga": 2.86, "Ga–Ge": 3.34}, "lowest_mixture_of_other_formulas": [{"formula": "Ga2O3", "space_group": "C2/m", "share_of_atoms": 0.5, "formation_energy_eV_per_atom": -2.087, "structure_is_from": "the Materials Project"}, {"formula": "GeO2", "space_group": "P4_2/mnm", "share_of_atoms": 0.45, "formation_energy_eV_per_atom": -1.818, "structure_is_from": "the Materials Project"}, {"formula": "Ge", "share_of_atoms": 0.05}], "energy_above_that_mixture_meV_per_atom": 44}, "notes_on_the_results": {"notes": ["Through its 6 O, Ga shares edges with 3 Ga, and corners with 6 Ge. Through its 3 O, Ge shares corners with 6 Ga.", "The relaxed crystal is itself among the listed phases, one from Alexandria.", "No moments survive from a start with parallel spins.", "The band gap is indirect, from a point near k = (0.67, −0.33, 0.29) to A. The least direct gap lies at A. Here k is in the reciprocal axes of the conventional cell."]}, "run_times": {"relaxation_and_ground_state": ["The learned potential PET-MAD, first guess at the structure, which DFT may not use (10 atoms): 13 s on 4 vCPUs (AMD EPYC).", "r²SCAN single point, 2 runs (10 atoms): 4 s (81 k-points, spin-polarised) and 11 s (448 k-points) on 4 vCPUs.", "r²SCAN relaxation (10 atoms, 81 k-points, 6 steps): 5 s on 4 vCPUs (AMD EPYC 9R45).", "r²SCAN single point with band energies, 3 runs (10 atoms, 81 k-points): from 4 s (bands at 16 k-points) to 6 s (bands at 6 k-points) on 4 vCPUs, summing to 16 s.", "Together these used 3.3 vCPU-minutes."]}}